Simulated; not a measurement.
{"series": "dissociative adsorption, as the face changes (reaction: GeH₃CH₃(g) → GeH₂CH₃* + H*; crystal: Ge; cover of the other sites: none)", "what_changes": "the face", "about": "These values are gathered from the members' own records, and the series may have further members that aren't given here. A pair of members is compared in the methods that have both. The methods disagree on it if two put it in opposite orders, each by more than any stated margin, and it's otherwise too close to tell if one is within that margin. Signs are counted likewise. A percentage is null where the mean size is within the margin. Agreement between methods doesn't show that they're right.", "quantities": [{"quantity": "the barrier from the lowest earlier minimum on the surface to the saddle, in eV", "methods_and_checks": ["Plane-wave PAW DFT on slabs in the DFT code, with no zero-point terms. A learned potential proposed the structures, r²SCAN+rVV10 converged them, and any other method is a single point on those. This sort of step missed our check against measurements. Against 3 measured activation energies of hydrides' and HCl's sticking on Si(001) and Ge(001), with zero-point terms added and the lowest of our mechanisms for each, r²SCAN+rVV10 was off by 0.33 eV on average (98% of their mean size), and too low in each. On the same structures the error was 0.26 eV (77%) in HSE06-D3(BJ), 0.21 eV (62%) in rev-vdW-DF2, 0.19 eV (57%) in RPBE. An apparent activation energy of sticking is only a rough measure of the saddle's energy from the gas. RPBE has no dispersion term, so can put a state that dispersion binds, as it does a large adsorbed molecule, far too high. The methods' agreement is therefore also counted without it."], "members": [{"member": "(001)-2×1, at the two atoms of one dimer (bare Ge and bare Ge)", "r²SCAN+rVV10": 0.64, "HSE06-D3(BJ)": 0.72, "rev-vdW-DF2": 0.69, "RPBE": 0.56}, {"member": "(111)-2×2 with adatoms, at an adatom and the nearest rest atom (bare Ge and bare Ge)", "note": "Its own record lists a doubt.", "r²SCAN+rVV10": 0.76, "HSE06-D3(BJ)": 0.77, "rev-vdW-DF2": 0.84, "RPBE": 1.01}], "agreement": {"margin": 0.03, "all methods but RPBE": {"on_each_member's_sign": {"agree": 2, "disagree": 0}, "on_each_pair's_order": {"agree": 1, "disagree": 0}}, "all methods": {"on_each_member's_sign": {"agree": 2, "disagree": 0}, "on_each_pair's_order": {"agree": 1, "disagree": 0}}, "HSE06-D3(BJ) against r²SCAN+rVV10": {"on_each_member's_sign": {"agree": 2, "disagree": 0}, "on_each_pair's_order": {"agree": 1, "disagree": 0}, "mean_difference": 0.045, "mean_absolute_difference_as_percent_of_the_mean_size": 6.4, "mean_absolute_difference_in_changes_between_members_as_percent_of_their_mean_size": 58.3}, "rev-vdW-DF2 against r²SCAN+rVV10": {"on_each_member's_sign": {"agree": 2, "disagree": 0}, "on_each_pair's_order": {"agree": 1, "disagree": 0}, "mean_difference": 0.065, "mean_absolute_difference_as_percent_of_the_mean_size": 9.3, "mean_absolute_difference_in_changes_between_members_as_percent_of_their_mean_size": 25.0}, "RPBE against r²SCAN+rVV10": {"on_each_member's_sign": {"agree": 2, "disagree": 0}, "on_each_pair's_order": {"agree": 1, "disagree": 0}, "mean_difference": 0.085, "mean_absolute_difference_as_percent_of_the_mean_size": 23.6, "mean_absolute_difference_in_changes_between_members_as_percent_of_their_mean_size": 275.0}}}, {"quantity": "the largest rise on the whole way from the reactants to the products, any desorption included, in eV", "methods_and_checks": ["Plane-wave PAW DFT on slabs in the DFT code, with no zero-point terms. A learned potential proposed the structures, r²SCAN+rVV10 converged them, and any other method is a single point on those. This sort of step missed our check against measurements. Against 3 measured activation energies of hydrides' and HCl's sticking on Si(001) and Ge(001), with zero-point terms added and the lowest of our mechanisms for each, r²SCAN+rVV10 was off by 0.33 eV on average (98% of their mean size), and too low in each. On the same structures the error was 0.26 eV (77%) in HSE06-D3(BJ), 0.21 eV (62%) in rev-vdW-DF2, 0.19 eV (57%) in RPBE. An apparent activation energy of sticking is only a rough measure of the saddle's energy from the gas. RPBE has no dispersion term, so can put a state that dispersion binds, as it does a large adsorbed molecule, far too high. The methods' agreement is therefore also counted without it."], "members": [{"member": "(001)-2×1, at the two atoms of one dimer (bare Ge and bare Ge)", "r²SCAN+rVV10": 0.64, "HSE06-D3(BJ)": 0.72, "rev-vdW-DF2": 0.69, "RPBE": 0.72}, {"member": "(111)-2×2 with adatoms, at an adatom and the nearest rest atom (bare Ge and bare Ge)", "note": "Its own record lists a doubt.", "r²SCAN+rVV10": 0.76, "HSE06-D3(BJ)": 0.77, "rev-vdW-DF2": 0.84, "RPBE": 1.19}], "agreement": {"margin": 0.03, "all methods but RPBE": {"on_each_member's_sign": {"agree": 2, "disagree": 0}, "on_each_pair's_order": {"agree": 1, "disagree": 0}}, "all methods": {"on_each_member's_sign": {"agree": 2, "disagree": 0}, "on_each_pair's_order": {"agree": 1, "disagree": 0}}, "HSE06-D3(BJ) against r²SCAN+rVV10": {"on_each_member's_sign": {"agree": 2, "disagree": 0}, "on_each_pair's_order": {"agree": 1, "disagree": 0}, "mean_difference": 0.045, "mean_absolute_difference_as_percent_of_the_mean_size": 6.4, "mean_absolute_difference_in_changes_between_members_as_percent_of_their_mean_size": 58.3}, "rev-vdW-DF2 against r²SCAN+rVV10": {"on_each_member's_sign": {"agree": 2, "disagree": 0}, "on_each_pair's_order": {"agree": 1, "disagree": 0}, "mean_difference": 0.065, "mean_absolute_difference_as_percent_of_the_mean_size": 9.3, "mean_absolute_difference_in_changes_between_members_as_percent_of_their_mean_size": 25.0}, "RPBE against r²SCAN+rVV10": {"on_each_member's_sign": {"agree": 2, "disagree": 0}, "on_each_pair's_order": {"agree": 1, "disagree": 0}, "mean_difference": 0.255, "mean_absolute_difference_as_percent_of_the_mean_size": 36.4, "mean_absolute_difference_in_changes_between_members_as_percent_of_their_mean_size": 291.7}}}, {"quantity": "the saddle's energy from the gas, in eV", "methods_and_checks": ["Plane-wave PAW DFT on slabs in the DFT code, with no zero-point terms. A learned potential proposed the structures, r²SCAN+rVV10 converged them, and any other method is a single point on those. This sort of step missed our check against measurements. Against 3 measured activation energies of hydrides' and HCl's sticking on Si(001) and Ge(001), with zero-point terms added and the lowest of our mechanisms for each, r²SCAN+rVV10 was off by 0.33 eV on average (98% of their mean size), and too low in each. On the same structures the error was 0.26 eV (77%) in HSE06-D3(BJ), 0.21 eV (62%) in rev-vdW-DF2, 0.19 eV (57%) in RPBE. An apparent activation energy of sticking is only a rough measure of the saddle's energy from the gas. RPBE has no dispersion term, so can put a state that dispersion binds, as it does a large adsorbed molecule, far too high. The methods' agreement is therefore also counted without it."], "members": [{"member": "(001)-2×1, at the two atoms of one dimer (bare Ge and bare Ge)", "r²SCAN+rVV10": 0.07, "HSE06-D3(BJ)": 0.05, "rev-vdW-DF2": 0.24, "RPBE": 0.72}, {"member": "(111)-2×2 with adatoms, at an adatom and the nearest rest atom (bare Ge and bare Ge)", "note": "Its own record lists a doubt.", "r²SCAN+rVV10": 0.45, "HSE06-D3(BJ)": 0.33, "rev-vdW-DF2": 0.55, "RPBE": 1.19}], "agreement": {"margin": 0.03, "all methods but RPBE": {"on_each_member's_sign": {"agree": 2, "disagree": 0}, "on_each_pair's_order": {"agree": 1, "disagree": 0}}, "all methods": {"on_each_member's_sign": {"agree": 2, "disagree": 0}, "on_each_pair's_order": {"agree": 1, "disagree": 0}}, "HSE06-D3(BJ) against r²SCAN+rVV10": {"on_each_member's_sign": {"agree": 2, "disagree": 0}, "on_each_pair's_order": {"agree": 1, "disagree": 0}, "mean_difference": -0.07, "mean_absolute_difference_as_percent_of_the_mean_size": 26.9, "mean_absolute_difference_in_changes_between_members_as_percent_of_their_mean_size": 26.3}, "rev-vdW-DF2 against r²SCAN+rVV10": {"on_each_member's_sign": {"agree": 2, "disagree": 0}, "on_each_pair's_order": {"agree": 1, "disagree": 0}, "mean_difference": 0.135, "mean_absolute_difference_as_percent_of_the_mean_size": 51.9, "mean_absolute_difference_in_changes_between_members_as_percent_of_their_mean_size": 18.4}, "RPBE against r²SCAN+rVV10": {"on_each_member's_sign": {"agree": 2, "disagree": 0}, "on_each_pair's_order": {"agree": 1, "disagree": 0}, "mean_difference": 0.695, "mean_absolute_difference_as_percent_of_the_mean_size": 267.3, "mean_absolute_difference_in_changes_between_members_as_percent_of_their_mean_size": 23.7}}}, {"quantity": "the adsorption energy, in eV", "methods_and_checks": ["Plane-wave PAW DFT on slabs in the DFT code, with no zero-point terms. A learned potential proposed the structures, r²SCAN+rVV10 converged them, and any other method is a single point on those. This sort of step missed our check against measurements. Against 3 measured activation energies of hydrides' and HCl's sticking on Si(001) and Ge(001), with zero-point terms added and the lowest of our mechanisms for each, r²SCAN+rVV10 was off by 0.33 eV on average (98% of their mean size), and too low in each. On the same structures the error was 0.26 eV (77%) in HSE06-D3(BJ), 0.21 eV (62%) in rev-vdW-DF2, 0.19 eV (57%) in RPBE. An apparent activation energy of sticking is only a rough measure of the saddle's energy from the gas. RPBE has no dispersion term, so can put a state that dispersion binds, as it does a large adsorbed molecule, far too high. The methods' agreement is therefore also counted without it."], "members": [{"member": "(001)-2×1, at the two atoms of one dimer (bare Ge and bare Ge)", "r²SCAN+rVV10": -0.57, "HSE06-D3(BJ)": -0.67, "rev-vdW-DF2": -0.45, "RPBE": 0.16}, {"member": "(111)-2×2 with adatoms, at an adatom and the nearest rest atom (bare Ge and bare Ge)", "note": "Its own record lists a doubt.", "r²SCAN+rVV10": -0.31, "HSE06-D3(BJ)": -0.44, "rev-vdW-DF2": -0.29, "RPBE": 0.18}], "agreement": {"margin": 0.03, "all methods but RPBE": {"on_each_member's_sign": {"agree": 2, "disagree": 0}, "on_each_pair's_order": {"agree": 1, "disagree": 0}}, "all methods": {"on_each_member's_sign": {"agree": 0, "disagree": 2}, "on_each_pair's_order": {"agree": 0, "disagree": 0, "too_close_to_tell": 1}}, "HSE06-D3(BJ) against r²SCAN+rVV10": {"on_each_member's_sign": {"agree": 2, "disagree": 0}, "on_each_pair's_order": {"agree": 1, "disagree": 0}, "mean_difference": -0.115, "mean_absolute_difference_as_percent_of_the_mean_size": 26.1, "mean_absolute_difference_in_changes_between_members_as_percent_of_their_mean_size": 11.5}, "rev-vdW-DF2 against r²SCAN+rVV10": {"on_each_member's_sign": {"agree": 2, "disagree": 0}, "on_each_pair's_order": {"agree": 1, "disagree": 0}, "mean_difference": 0.07, "mean_absolute_difference_as_percent_of_the_mean_size": 15.9, "mean_absolute_difference_in_changes_between_members_as_percent_of_their_mean_size": 38.5}, "RPBE against r²SCAN+rVV10": {"on_each_member's_sign": {"agree": 0, "disagree": 2}, "on_each_pair's_order": {"agree": 0, "disagree": 0, "too_close_to_tell": 1}, "mean_difference": 0.61, "mean_absolute_difference_as_percent_of_the_mean_size": 138.6, "mean_absolute_difference_in_changes_between_members_as_percent_of_their_mean_size": 92.3}}}, {"quantity": "the reaction energy, in eV", "methods_and_checks": ["Plane-wave PAW DFT on slabs in the DFT code, with no zero-point terms. A learned potential proposed the structures, r²SCAN+rVV10 converged them, and any other method is a single point on those. This sort of step missed our check against measurements. Against 3 measured activation energies of hydrides' and HCl's sticking on Si(001) and Ge(001), with zero-point terms added and the lowest of our mechanisms for each, r²SCAN+rVV10 was off by 0.33 eV on average (98% of their mean size), and too low in each. On the same structures the error was 0.26 eV (77%) in HSE06-D3(BJ), 0.21 eV (62%) in rev-vdW-DF2, 0.19 eV (57%) in RPBE. An apparent activation energy of sticking is only a rough measure of the saddle's energy from the gas. RPBE has no dispersion term, so can put a state that dispersion binds, as it does a large adsorbed molecule, far too high. The methods' agreement is therefore also counted without it."], "members": [{"member": "(001)-2×1, at the two atoms of one dimer (bare Ge and bare Ge)", "r²SCAN+rVV10": -1.76, "HSE06-D3(BJ)": -1.83, "rev-vdW-DF2": -1.38, "RPBE": -0.93}, {"member": "(111)-2×2 with adatoms, at an adatom and the nearest rest atom (bare Ge and bare Ge)", "note": "Its own record lists a doubt.", "r²SCAN+rVV10": -1.11, "HSE06-D3(BJ)": -1.33, "rev-vdW-DF2": -0.77, "RPBE": -0.3}], "agreement": {"margin": 0.03, "all methods but RPBE": {"on_each_member's_sign": {"agree": 2, "disagree": 0}, "on_each_pair's_order": {"agree": 1, "disagree": 0}}, "all methods": {"on_each_member's_sign": {"agree": 2, "disagree": 0}, "on_each_pair's_order": {"agree": 1, "disagree": 0}}, "HSE06-D3(BJ) against r²SCAN+rVV10": {"on_each_member's_sign": {"agree": 2, "disagree": 0}, "on_each_pair's_order": {"agree": 1, "disagree": 0}, "mean_difference": -0.145, "mean_absolute_difference_as_percent_of_the_mean_size": 10.1, "mean_absolute_difference_in_changes_between_members_as_percent_of_their_mean_size": 23.1}, "rev-vdW-DF2 against r²SCAN+rVV10": {"on_each_member's_sign": {"agree": 2, "disagree": 0}, "on_each_pair's_order": {"agree": 1, "disagree": 0}, "mean_difference": 0.36, "mean_absolute_difference_as_percent_of_the_mean_size": 25.1, "mean_absolute_difference_in_changes_between_members_as_percent_of_their_mean_size": 6.2}, "RPBE against r²SCAN+rVV10": {"on_each_member's_sign": {"agree": 2, "disagree": 0}, "on_each_pair's_order": {"agree": 1, "disagree": 0}, "mean_difference": 0.82, "mean_absolute_difference_as_percent_of_the_mean_size": 57.1, "mean_absolute_difference_in_changes_between_members_as_percent_of_their_mean_size": 3.1}}}]}